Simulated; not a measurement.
{"formula": "VTe2", "space_group": "P6_3/mmc", "property": "band gap", "method": {"name": "HSE06, without phonons or spin–orbit coupling", "program": "dft", "known_error": "In our tests HSE06 left no gap in two magnets that are measured to have one of about 1 eV or more."}, "notes": ["The calculation keeps the crystal's symmetry, so it could miss a gap that needs orbitals or charges to order, or atoms to pair.", "The remaining notes are on the crystal's structure and ground state.", "r²SCAN+rVV10 can give a metal moments that are too large, or that the real one lacks, and can choose the wrong order."], "caution": "The crystal's structure or ground state is in some doubt; see the notes after the results.", "values": {"band_gap_eV": 0.0}, "structure": {"cell": {"a": 3.665, "c": 13.235}, "sites": [["V", "2b", 0, 0, 0.25], ["Te", "4f", "1/3", "2/3", 0.1216]], "relaxed_in": "r²SCAN+rVV10", "starting_structure": "a calculated one from the Alexandria database"}, "ground_state": {"method": "r²SCAN+rVV10", "program": "dft", "energy_above_hull_meV_per_atom": 139, "band_gap_eV": 0.0, "band_gap_with_spin_orbit_eV": 0.0, "magnetic_order": "antiferromagnetic"}, "notes_on_the_results": {"notes": ["The remaining notes are on the crystal's structure and ground state.", "The crystal lies 139 meV per atom above another structure of this formula, one built by analogy with a form of MnTe₂, in space group Pa-3.", "Another structure of this formula, one from the Materials Project in space group P-3m1, lies 35 meV per atom below the crystal.", "The V ions lie on a symmetry axis and, by a rough count from the net moment, may have their d level partly filled, and no run started from a Jahn–Teller distortion that alternates from ion to ion. So r²SCAN+rVV10 could have missed a gap that needs such a distortion, or an order of the orbitals or charges."]}, "run_times": {"this_property": ["HSE06 single point with band energies (6 atoms, 128 k-points, bands at 2 k-points, spin-polarised): 59 s on 16 vCPUs (AMD EPYC).", "PBEsol+U single point (6 atoms, 32 k-points, spin-polarised): 8 s on 4 vCPUs (AMD EPYC).", "PBEsol+U search for the lowest filling of the orbitals (6 atoms, 32 k-points, spin-polarised, light settings): 97 s on 4 vCPUs (AMD EPYC).", "PBEsol+U single point, 3 runs (6 atoms, 32 k-points, spin-polarised): 11 to 13 s each on 4 vCPUs (AMD EPYC), summing to 37 s.", "HSE06 single point (6 atoms, 128 k-points, spin-polarised): 35 s on 16 vCPUs (AMD EPYC).", "Together these used 35 vCPU-minutes."]}}